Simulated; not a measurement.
{"about": "The threshold displacement energy is the least kinetic energy that one atom of a crystal has to be given for a defect to be left behind. It decides which ions and electrons damage the crystal in plasma etching, ion implantation and electron microscopy, and it depends strongly on the direction of the kick.", "case": "P, bonded to 4 In, in InP (zinc blende structure), kicked in one direction (random direction 3, along [0.32 −0.48 1], 26° from pointing at a bonded neighbour)", "series": ["Displacing P, bonded to 4 In, in InP (zinc blende structure), as the kick's direction (indexed in cubic axes) changes", "Displacing an atom X, bonded to 4 A, in crystals AX of the zinc blende structure, with the kick's direction fixed (random direction 3, along [0.32 −0.48 1], 26° from pointing at a bonded neighbour), as the crystal changes"], "method": "Born–Oppenheimer molecular dynamics in r²SCAN, in VASP (plane waves to 300 eV, the PAW files In_d_GW, P, one mean-value k-point, no spin, and Gaussian smearing of 0.1 eV), in a cell of 144 atoms at the lattice constants of r²SCAN. One atom of the relaxed crystal is given the kick, and our own velocity Verlet integrator moves the atoms on VASP's forces. Friction on the half of the atoms that lie farthest from the kick stands in for the rest of the crystal. A trajectory ends once every atom is back on a site of its own element, though not necessarily its first one, or once the damage has stopped changing. What is left is then relaxed, and counts as damage if an atom is still out of place and the cell lies over 0.5 eV above the perfect one. The kick is raised in strides of 20%, or more while no atom gets far, and the first stride that leaves damage is halved. Where an atom first went over 1.8 bonds and came back, at under two thirds of the threshold, the kicks 9.5% on either side are tried too.", "limits": "The nuclei are classical and start at rest, with no thermal or zero-point motion, which would blur the threshold. The electrons stay in their lowest state without spin, so excited states and doping play no part. The cell as a whole is neutral, though a vacancy and an interstitial in it can take opposite charges. Damage counts as lasting if it's still there at the end, however small the barrier to its healing, so much of it may not survive at room temperature. A stronger kick doesn't always leave more damage, and a narrow window of damage can be missed between the kicks that were tried, or below them.", "tests_of_the_method": "The cell's size, the friction and the rules for ending a trajectory were tested without DFT, on 180 thresholds in eight classical models of Si, diamond, SiC, GaN, CdTe, quartz and MgO, against longer runs in cells of about 4,000 atoms with no friction, and with the damage relaxed in both. Of the thresholds for any damage, 60% were the same and 86% within 20%, but 8% differed by over a factor of 1.5, and those for a vacancy and an interstitial did about as well. In the same models a search in steps of 9.5% found a lower window of damage in a tenth of the cases, a median 30% lower. The PAW files' errors at short range are from two free atoms' energy in r²SCAN, in VASP at 400 eV, less that with all electrons, in PySCF. Of 24 relaxed vacancy–interstitial pairs that were drawn at random (in Al2O3, AlN, GaAs, Ge, MgO, Si3N4, SiC, SiGe, SiO2), and run for 0.5 ps at about 250 K, 24 lasted. ", "lab_check": "In tetrahedral semiconductors this method passed its check against measurements. It sets r²SCAN's least threshold for a vacancy and an interstitial, over 10 to 16 directions, against one study's least threshold for each atom, as measured by irradiation with electrons: Si in Si, 10.4 against 12.9 eV (−19%, Loferski and Rappaport, Phys. Rev. 111, 432 (1958)); Ge in Ge, 9.52 against 14.5 eV (−34%, Loferski and Rappaport, Phys. Rev. 111, 432 (1958)); C in diamond, 31.1 against 35 eV (−11%, Phys. Rev. B 14, 3690 (1976)); C in SiC (3C), 18 against 21 eV (−14%, Limoge, C. R. Physique 9, 370 (2008)); As in GaAs, 10.4 against 10 eV (+4%, Barry et al., IEEE Trans. Nucl. Sci. 37, 1726 (1990)); P in InP, 10.4 against 8 eV (+30%, Massarani and Bourgoin, Phys. Rev. B 34, 2470 (1986)); Ga in GaN, 23.7 against 19 eV (+25%, IEEE Trans. Nucl. Sci. (2002)). The median error is 19%, against a pass mark of 25%. Of the 13 pairs whose measured values differ by a factor of 1.5 or more, 11 are in the right order, against a mark of 80%, and the error in their log ratios is 32% of those ratios' size, against a mark of 50%. Our rule for an empty site was changed after InP's first results had been seen. That is 7 of the 14 atoms that were planned, and the rest were left out for their cost and their little use in chips. Indium in InP wasn't among them, as its two measurements disagree (3 to 4 eV, and 6.7), but our 10.4 eV is at least 55% over both, and with 6.7 the pairs' order would just miss its mark. Our damage may be among any element and has to last only a picosecond or less, whereas a measurement is put down to one element, and sees only defects that last far longer.", "crystal_in_r²SCAN": {"name": "InP (zinc blende structure)", "axes_in_which_directions_are_indexed_Å": {"a": [5.902, 0.0, 0.0], "b": [0.0, 5.902, 0.0], "c": [0.0, 0.0, 5.902]}, "volume_per_atom_Å³": 25.7, "masses_Da": {"In": 114.82, "P": 30.97}, "shortest_distance_between_the_supercell's_images_Å": 17.2, "the_struck_atom's_bonds_Å": {"In": [2.56, 2.56, 2.56, 2.56]}, "the_struck_atom's_Bader_charge": -0.93, "mean_Bader_charges": {"In": 0.93, "P": -0.93}}, "direction": {"name": "random direction 3, along [0.32 −0.48 1], 26° from pointing at a bonded neighbour", "unit_vector": [0.275, -0.418, 0.866], "atoms_near_its_line": [{"element": "In", "ahead_Å": 0.26, "aside_Å": 2.54}, {"element": "In", "ahead_Å": 2.3, "aside_Å": 1.11}, {"element": "P", "ahead_Å": 3.37, "aside_Å": 2.47}, {"element": "P", "ahead_Å": 3.79, "aside_Å": 1.75}]}, "threshold_displacement_energy_in_r²SCAN": {"for_any_lasting_damage": {"eV": 13.7, "between_eV": [13.1, 14.3]}, "for_a_vacancy_and_an_interstitial": {"eV": 28.4, "between_eV": [27.1, 29.7]}, "about": "Each is the middle of the two kicks that it lies between. The second needs an empty site: one that is left over when as many sites as possible are each given an atom of their own, within 0.8 of their shortest bond, or 0.65 for an atom of another element that has a nearer site. The second is usually sought up to three times the first, or 153 eV. The first also counts switched bonds and swapped atoms, if they cost over 0.5 eV. Either counts damage among any of the crystal's elements, and not only the struck one."}, "kicks_tried_in_r²SCAN": [{"kick_eV": 6.91, "outcome": "no damage: the crystal healed", "farthest_move_of_the_struck_atom_Å": 1.04, "most_kinetic_energy_of_another_atom_eV": 1.9, "fs": 81, "steps": 27, "drift_in_energy_as_percent_of_the_kick": -0.2}, {"kick_eV": 11.9, "outcome": "no damage: the crystal healed", "farthest_move_of_the_struck_atom_Å": 3.35, "most_kinetic_energy_of_another_atom_eV": 3.1, "fs": 1131, "steps": 239, "drift_in_energy_as_percent_of_the_kick": 9.2}, {"kick_eV": 13.1, "outcome": "no damage: the crystal healed", "farthest_move_of_the_struck_atom_Å": 3.4, "most_kinetic_energy_of_another_atom_eV": 3.4, "fs": 526, "steps": 125, "drift_in_energy_as_percent_of_the_kick": -0.2}, {"kick_eV": 14.3, "outcome": "damage with no empty site (atoms between sites or sharing one: 1 In and 1 P)", "farthest_move_of_the_struck_atom_Å": 3.69, "most_kinetic_energy_of_another_atom_eV": 3.7, "stored_energy_eV": 3.78, "fs": 1640, "steps": 333, "drift_in_energy_as_percent_of_the_kick": -3.7}, {"kick_eV": 17.2, "outcome": "no damage: the crystal healed", "farthest_move_of_the_struck_atom_Å": 3.08, "most_kinetic_energy_of_another_atom_eV": 4.3, "fs": 474, "steps": 128, "drift_in_energy_as_percent_of_the_kick": 1.6}, {"kick_eV": 20.6, "outcome": "damage with no empty site (atoms between sites or sharing one: 1 In and 1 P)", "farthest_move_of_the_struck_atom_Å": 4.5, "most_kinetic_energy_of_another_atom_eV": 4.9, "stored_energy_eV": 3.78, "fs": 1544, "steps": 331, "drift_in_energy_as_percent_of_the_kick": 2.2}, {"kick_eV": 24.8, "outcome": "damage with no empty site (atoms on another element's site: 1 In and 1 P)", "farthest_move_of_the_struck_atom_Å": 5.72, "most_kinetic_energy_of_another_atom_eV": 5.7, "stored_energy_eV": 3.24, "fs": 1842, "steps": 415, "drift_in_energy_as_percent_of_the_kick": -0.6}, {"kick_eV": 27.1, "outcome": "no damage: the crystal healed, after 2 P atoms had changed places", "farthest_move_of_the_struck_atom_Å": 7.64, "most_kinetic_energy_of_another_atom_eV": 6.0, "fs": 1743, "steps": 399, "drift_in_energy_as_percent_of_the_kick": -1.8}, {"kick_eV": 29.7, "outcome": "damage (empty sites: 1 P; atoms between sites or sharing one: 1 In and 1 P)", "farthest_move_of_the_struck_atom_Å": 8.03, "most_kinetic_energy_of_another_atom_eV": 6.4, "stored_energy_eV": 5.66, "fs": 1932, "steps": 436, "drift_in_energy_as_percent_of_the_kick": -1.1}], "course_of_the_weakest_damaging_kick_in_r²SCAN": {"kick_eV": 14.3, "columns": ["fs", "the struck atom's distance from its site, Å", "its kinetic energy, eV", "the cell's potential energy, eV"], "rows": [[3.59, 0.34, 13.6, 0.69], [6.06, 0.56, 12.11, 2.16], [8.72, 0.78, 9.49, 4.7], [11.8, 0.99, 6.09, 7.74], [17.84, 1.25, 4.86, 6.82], [25.53, 1.49, 5.48, 4.92], [40.39, 1.98, 2.45, 7.04], [60.14, 2.57, 1.82, 8.0], [90.41, 2.96, 0.68, 9.05], [132.15, 3.31, 0.5, 10.46], [194.77, 3.68, 0.19, 11.38], [293.9, 3.25, 0.38, 9.38], [434.77, 3.17, 0.1, 8.63], [653.91, 3.15, 0.1, 8.32], [977.4, 2.47, 0.14, 7.42], [1462.38, 2.69, 0.07, 6.01]], "highest_potential_energy": {"eV": 11.48, "as_percent_of_the_kick": 80, "fs": 205.2, "the_struck_atom's_distance_from_its_site_Å": 3.61}, "most_kinetic_energy_of_another_atom": {"element": "In", "eV": 3.67, "fs": 25.5}, "closest_approaches_Å": {"In–In": 2.66, "In–P": 1.77, "P–P": 1.96}, "error_of_the_PAW_files_for_two_free_atoms_that_close_as_percent_of_the_kick": {"In–P": -0.4, "P–P": -0.2}}, "what_it_leaves_in_r²SCAN": {"kick_eV": 14.3, "the_struck_atom_ends": "between sites, 2.6 Å from its start", "empty_sites": [], "atoms_out_of_place": 2, "those_atoms": [{"atom": "the struck P (number 1)", "moved_Å": 2.65, "nearest_site": "In", "from_that_site_Å": 1.38, "neighbours_Å": [["P", 2.23], ["P", 2.23], ["In", 2.48]]}, {"atom": "another In (number 126)", "moved_Å": 1.73, "nearest_site": "P", "from_that_site_Å": 1.28, "neighbours_Å": [["P", 2.48], ["P", 2.68], ["In", 2.75], ["In", 2.76]]}], "atoms_that_took_a_like_atom's_site": 0, "stored_energy_eV": 3.78, "stored_as_percent_of_the_kick": 26}, "what_the_weakest_kick_that_empties_a_site_leaves_in_r²SCAN": {"kick_eV": 29.7, "the_struck_atom_ends": "on another site of its own element, 7.4 Å from its start", "empty_sites": [{"element": "P", "from_the_struck_atom's_site_Å": 0.0}], "atoms_out_of_place": 2, "those_atoms": [{"atom": "another P (number 49)", "moved_Å": 2.29, "nearest_site": "In", "from_that_site_Å": 1.52, "from_the_nearest_empty_site_or_its_periodic_image_Å": 8.7, "shares_that_site_with_number": 46, "neighbours_Å": [["P", 2.22], ["P", 2.23], ["In", 2.44]]}, {"atom": "another In (number 46)", "moved_Å": 1.08, "nearest_site": "In", "from_that_site_Å": 1.08, "from_the_nearest_empty_site_or_its_periodic_image_Å": 7.61, "shares_that_site_with_number": 49, "neighbours_Å": [["P", 2.44], ["P", 2.44], ["P", 2.47]]}], "atoms_that_took_a_like_atom's_site": 1, "stored_energy_eV": 5.66, "stored_as_percent_of_the_kick": 19}, "energies_by_method": {"about": "Single points in VASP, without spin, on the r²SCAN structures from the kick of 14.3 eV, each less the perfect cell's energy in the same method. They show how far the methods agree on the energies behind the threshold, and aren't thresholds themselves.", "potential_energy_of_its_highest_frame": {"r²SCAN": {"eV": 11.48}, "PBEsol": {"eV": 10.23, "percent_over_r²SCAN": -10.9}, "RPBE": {"eV": 10.63, "percent_over_r²SCAN": -7.5}, "HSE06": {"eV": 11.76, "percent_over_r²SCAN": 2.4}, "with_other_settings": {"r²SCAN on four k-points": {"eV": 11.45, "percent_over_r²SCAN": -0.3}}, "the_methods_agree_on_its_sign": true}, "energy_stored_in_the_relaxed_damage": {"r²SCAN": {"eV": 3.78}, "PBEsol": {"eV": 3.28, "percent_over_r²SCAN": -13.2}, "RPBE": {"eV": 3.44, "percent_over_r²SCAN": -9.2}, "HSE06": {"eV": 3.83, "percent_over_r²SCAN": 1.3}, "with_other_settings": {"r²SCAN on four k-points": {"eV": 3.76, "percent_over_r²SCAN": -0.6}}, "the_methods_agree_on_its_sign": true}, "spin": "In r²SCAN, a start from parallel moments on the atoms around the damage finds no lower state with spin."}, "projectiles_from_r²SCAN's_threshold_for_any_damage": {"about": "The least energy with which each could hand a free atom of this element 13.7 eV, in one head-on collision. These aren't a real ion's thresholds: it loses energy on its way in and pushes on several atoms at once, but in a compound can hand on more by way of another element's atom.", "ions_eV": {"H": 112.0, "He": 33.8, "B": 17.9, "F": 14.5, "Ar": 13.9, "As": 16.6, "Xe": 22.2}, "electron_keV": 166.0}, "doubts": ["Some of these results are doubtful; see the notes after them."], "structures": {"about": "Lengths are in Å, positions are Cartesian, and atoms are counted from 0.", "primitive_cell": {"symbols": ["In", "P"], "cell": [[0.0, 2.951, 2.951], [2.951, 0.0, 2.951], [2.951, 2.951, 0.0]], "positions": [[5.9021, 2.951, 2.951], [1.4755, 1.4755, 1.4755]]}, "struck_atom_of_the_primitive_cell": 1, "supercell_in_primitive_vectors": [[-5, 2, 2], [-2, 5, -1], [2, 1, -5]], "struck_atom_of_the_supercell": {"number": 1, "starts_at": [16.231, -10.329, -1.476]}, "supercell_after_the_kick_of_14.3_eV": {"symbols": ["In", "P", "In", "P", "In", "P", "In", "P", "In", "P", "In", "P", "In", "P", "In", "P", "In", "P", "In", "P", "In", "P", "In", "P", "In", "P", "In", "P", "In", "P", "In", "P", "In", "P", "In", "P", "In", "P", "In", "P", "In", "P", "In", "P", "In", "P", "In", "P", "In", "P", "In", "P", "In", "P", "In", "P", "In", "P", "In", "P", "In", "P", "In", "P", "In", "P", "In", "P", "In", "P", "In", "P", "In", "P", "In", "P", "In", "P", "In", "P", "In", "P", "In", "P", "In", "P", "In", "P", "In", "P", "In", "P", "In", "P", "In", "P", "In", "P", "In", "P", "In", "P", "In", "P", "In", "P", "In", "P", "In", "P", "In", "P", "In", "P", "In", "P", "In", "P", "In", "P", "In", "P", "In", "P", "In", "P", "In", "P", "In", "P", "In", "P", "In", "P", "In", "P", "In", "P", "In", "P", "In", "P", "In", "P"], "cell": [[11.8041, -8.8531, -8.8531], [11.8041, -8.8531, 8.8531], [-11.8041, -8.8531, 8.8531]], "positions": [[20.54, -8.94, -0.04], [16.99, -11.09, 0.94], [20.62, -11.86, 3.0], [16.29, -13.11, 1.57], [20.69, -14.78, 5.94], [16.22, -16.2, 4.43], [23.62, -11.81, 5.89], [19.19, -13.29, 4.52], [20.66, -17.72, 8.84], [16.23, -19.19, 7.37], [14.81, -5.94, -2.97], [10.36, -7.39, -4.4], [14.69, -8.77, 0.34], [10.33, -10.33, -1.49], [17.74, -5.87, -0.03], [13.39, -7.47, -1.45], [14.7, -11.81, 3.11], [10.33, -13.28, 1.48], [17.72, -8.8, 3.11], [13.23, -10.4, 1.55], [14.73, -14.78, 5.94], [10.33, -16.23, 4.4], [17.68, -11.81, 5.97], [13.22, -13.3, 4.51], [20.66, -8.88, 5.94], [16.21, -10.31, 4.52], [14.74, -17.75, 8.84], [10.27, -19.22, 7.35], [17.7, -14.77, 8.86], [13.24, -16.27, 7.39], [20.7, -11.81, 8.86], [16.2, -13.29, 7.41], [14.75, -20.67, 11.82], [10.27, -22.13, 10.32], [11.87, -5.94, -0.01], [7.38, -7.39, -1.47], [8.85, -11.81, 2.95], [4.44, -13.28, 1.5], [11.77, -8.85, 2.99], [7.39, -10.34, 1.47], [14.76, -5.86, 2.99], [10.35, -7.39, 1.45], [8.89, -14.72, 5.88], [4.49, -16.3, 4.47], [11.78, -11.78, 5.95], [7.38, -13.28, 4.43], [14.74, -8.82, 5.96], [10.31, -10.33, 4.46], [17.71, -5.87, 5.94], [13.28, -7.37, 4.44], [11.74, -14.81, 8.86], [7.43, -16.17, 7.36], [14.71, -11.8, 8.86], [10.32, -13.26, 7.41], [17.7, -8.85, 8.86], [13.24, -10.28, 7.41], [11.78, -17.73, 11.79], [7.21, -19.25, 10.43], [14.73, -14.8, 11.72], [10.25, -16.32, 10.32], [5.9, -8.87, 2.93], [1.46, -10.36, 1.48], [8.87, -5.91, 2.92], [4.42, -7.43, 1.43], [11.83, -2.94, 2.92], [7.4, -4.43, 1.45], [5.91, -11.79, 5.9], [1.48, -13.31, 4.44], [8.84, -8.83, 5.92], [4.43, -10.32, 4.42], [11.79, -5.9, 5.91], [7.4, -7.41, 4.37], [8.85, -11.78, 8.88], [4.43, -13.28, 7.36], [11.75, -8.79, 8.87], [7.37, -10.31, 7.4], [14.75, -5.89, 8.89], [10.25, -7.3, 7.4], [8.86, -14.76, 11.8], [4.51, -16.17, 10.41], [11.83, -11.79, 11.82], [7.38, -13.27, 10.35], [14.77, -8.87, 11.83], [10.33, -10.31, 10.35], [11.77, -14.79, 14.74], [7.42, -16.18, 13.36], [5.9, -2.96, 2.92], [1.42, -4.46, 1.45], [8.9, 0.01, 2.87], [4.41, -1.48, 1.46], [2.96, -8.82, 5.89], [-1.5, -10.34, 4.42], [5.93, -5.9, 5.78], [1.46, -7.39, 4.4], [8.85, -2.98, 5.78], [4.39, -4.5, 4.3], [2.97, -11.79, 8.83], [-1.42, -13.3, 7.39], [5.88, -8.82, 8.85], [1.5, -10.31, 7.35], [8.7, -5.75, 8.79], [4.46, -7.33, 7.34], [11.76, -2.95, 8.85], [7.23, -4.27, 7.23], [5.9, -11.78, 11.8], [1.51, -13.28, 10.31], [8.85, -8.81, 11.8], [4.42, -10.31, 10.32], [11.78, -5.9, 11.8], [7.36, -7.32, 10.32], [8.85, -11.79, 14.73], [4.44, -13.25, 13.3], [11.86, -8.9, 14.75], [7.38, -10.3, 13.27], [8.86, -14.74, 17.7], [4.43, -16.2, 16.26], [5.91, 2.92, 2.97], [1.48, 1.48, 1.5], [3.03, -3.06, 5.97], [-1.48, -4.43, 4.41], [6.0, -0.07, 5.97], [1.55, -1.54, 4.47], [0.08, -8.8, 8.84], [-4.42, -10.34, 7.41], [3.04, -5.78, 8.81], [-1.48, -7.4, 7.39], [5.33, -2.38, 7.32], [1.41, -4.47, 7.36], [2.95, -8.84, 11.8], [-1.4, -10.31, 10.27], [5.94, -5.87, 11.85], [1.57, -7.29, 10.31], [2.93, -11.8, 14.76], [-1.43, -13.3, 13.22], [5.89, -8.84, 14.75], [1.47, -10.32, 13.28], [5.9, -11.8, 17.71], [1.46, -13.28, 16.24], [-0.02, -2.98, 8.82], [-4.41, -4.39, 7.38], [0.01, -5.91, 11.8], [-4.42, -7.36, 10.31], [-0.04, -8.87, 14.76], [-4.37, -10.3, 13.15]]}}, "notes_on_the_results": {"doubts": ["At 14.3 eV the total energy drifted by -0.5 eV, or 4% of the kick.", "At 14.3 eV a site of P is filled only by an atom of In that is 0.50 bonds from it, and could also be called empty, so the threshold for a vacancy may rest on our rule for an empty site.", "At 20.6 eV a site of P is filled only by an atom of In that is 0.52 bonds from it, and could also be called empty, so the threshold for a vacancy may rest on our rule for an empty site.", "The damage at 14.3 eV lies in a narrow window, since the next stronger kick that was tried, 17.2 eV, left none."]}, "run_times": ["r²SCAN relaxation of the crystal's own cell in VASP (2 atoms): 157 s on 16 vCPUs (AMD EPYC).", "r²SCAN relaxation in VASP (144 atoms): 1,391 s on 32 vCPUs (AMD EPYC).", "a leg of a r²SCAN trajectory in VASP, 49 runs (144 atoms): 985 to 7,434 s each on 32 vCPUs (AMD EPYC, Intel Xeon).", "r²SCAN relaxation after a trajectory, in VASP, 4 runs (144 atoms): 1,060 to 2,089 s each on 32 vCPUs (AMD EPYC).", "single points in VASP (r²SCAN, PBEsol, RPBE), 3 runs (144 atoms): 735 to 3,611 s each on 32 vCPUs (AMD EPYC, Intel Xeon).", "single point in VASP (r²SCAN), 4 runs (144 atoms): 1,245 to 2,492 s each on 32 vCPUs (AMD EPYC, Intel Xeon).", "single points in VASP (r²SCAN, HSE06), 3 runs (144 atoms): 11,129 to 16,339 s each on 32 vCPUs (AMD EPYC, Intel Xeon).", "r²SCAN single point in VASP, with Bader's charges by critic2 (144 atoms): 715 s on 32 vCPUs (AMD EPYC)."]}